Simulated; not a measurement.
{"material": "amorphous Y₀.₉Ta₀.₁O₁.₆ on GaN", "family": "amorphous insulators on GaN and silicon carbide", "design": {"channel": "GaN", "host": "Y", "guest": "Ta", "share": 0.1, "nitrogen": 0}, "what": "one cell of amorphous Y₀.₉Ta₀.₁O₁.₆", "formula": "Ta4Y34O61", "method": "Quenched from the melt with the learned potential PET-MAD, which also gave the vibrations, and relaxed with its cell in r²SCAN (our DFT code). The gap with vibrations is from one snapshot, so its difference from the gap at rest is noisy. A gap is at Γ. It passes over one filled level for every 20 anions, and up to as many empty ones that are spread over fewer than ten atoms. The optical permittivity is from r²SCAN in VASP.", "check_against_measurements": {"summary": "Barriers for holes were compared with 18 photoemission values from three groups, mostly of simple oxides on GaN. A change of insulator within one group's values was 0.63 eV off, against 1.03 eV for predicting no change, but among the metal oxides alone it was hardly better than predicting no change. Barriers for electrons failed the same check (1.6 eV off, no better than no change), and oxynitrides, the interface's own dipole and the other properties are unchecked.", "properties": {"barrier for holes": {"bar": "missed, with an error in a change of 0.63 eV, where 0.5 was allowed and predicting no change gives 1.03", "least_change_taken_as_resolved": "0.65 eV"}}, "failed": {"barrier for electrons": "an error in a change of 1.63 eV, against a bar of 0.50 and 1.60 for predicting no change"}}, "known_limit": "Against 12 measured cases on GaN and SiC, ten of this method's conduction edges were within about 0.8 eV, as often high as low. MgO's was about 3 eV too low, and that of an oxide of Al and Ti 1.5 eV too high. So a change in the barrier for electrons between insulators was no better than predicting none.", "caveats": ["By our own rule, a cell is partly crystallised if its cations' strongest Bragg peak is over half a perfect crystal's. Glassy ones have 0.15 to 0.4 of it, and some lie between.", "The hybrid's gaps of these glasses can miss those of real films by about 2 eV either way. Silica's is 9.9 eV against a measured 8.9 (Afanas'ev and Stesmans, 2000), and MgO's barriers on GaN are 2.3 eV for holes and 0.1 for electrons, against a measured 1.2 and 2.8 (Supardan and colleagues, 2019)."], "quench_ps": 13.8, "partly_crystallised": true, "density_g_cm3": 5.349, "optical_permittivity_zz": 3.794, "gap_ev": {"r2scan": 4.114, "hse06": 5.091, "dielectric_dependent_pbe0": 5.947, "dielectric_dependent_pbe0_with_vibrations": 5.75}, "cations": {"Ta": {"anions_around": 6.0, "median_bond_angstrom": 1.971}, "Y": {"anions_around": 6.147, "median_bond_angstrom": 2.291}}, "largest_force_left_ev_angstrom": 0.046, "structure_from_learned_potential": {"lattice_angstrom": [[11.368, 0.0, 0.0], [0.0, 11.368, 0.0], [0.0, 0.0, 11.368]], "sites_fractional": [["Ta", 0.2025, 0.4643, 0.904], ["Y", 0.9466, 0.5324, 0.2998], ["Ta", 0.8157, 0.2412, 0.359], ["Y", 0.6227, 0.2849, 0.628], ["Y", 0.7682, 0.6617, 0.0353], ["O", 0.1101, 0.852, 0.0738], ["O", 0.642, 0.6671, 0.6733], ["Y", 0.4093, 0.908, 0.2691], ["O", 0.7286, 0.8264, 0.1335], ["O", 0.2521, 0.316, 0.5983], ["O", 0.1014, 0.3225, 0.9074], ["O", 0.8612, 0.9939, 0.7761], ["O", 0.8567, 0.2794, 0.976], ["Y", 0.2588, 0.3484, 0.2249], ["O", 0.3657, 0.8332, 0.6743], ["O", 0.7723, 0.2335, 0.7468], ["O", 0.5212, 0.1302, 0.6097], ["O", 0.7286, 0.4939, 0.9328], ["Y", 0.5902, 0.5709, 0.8322], ["O", 0.8982, 0.5253, 0.117], ["Y", 0.5011, 0.7374, 0.5594], ["O", 0.9663, 0.2019, 0.4446], ["Ta", 0.1328, 0.8362, 0.2379], ["O", 0.2701, 0.4407, 0.0564], ["Y", 0.9321, 0.8315, 0.4555], ["O", 0.3094, 0.3714, 0.8214], ["Y", 0.2093, 0.2086, 0.7659], ["Y", 0.9055, 0.1236, 0.6269], ["O", 0.4967, 0.771, 0.1654], ["O", 0.3634, 0.5145, 0.2775], ["O", 0.2803, 0.7488, 0.2447], ["O", 0.2273, 0.9769, 0.2683], ["O", 0.6072, 0.6031, 0.4374], ["Y", 0.2923, 0.056, 0.0092], ["O", 0.8806, 0.4979, 0.6764], ["Y", 0.6243, 0.0078, 0.4638], ["Y", 0.7731, 0.5908, 0.5519], ["O", 0.3691, 0.8984, 0.931], ["O", 0.7676, 0.8988, 0.3823], ["O", 0.0889, 0.5487, 0.5338], ["Y", 0.001, 0.9187, 0.8937], ["O", 0.0226, 0.2611, 0.6838], ["O", 0.2328, 0.5715, 0.7611], ["O", 0.2774, 0.068, 0.626], ["Y", 0.8245, 0.9762, 0.198], ["Y", 0.7365, 0.8372, 0.7454], ["Y", 0.3682, 0.1903, 0.4927], ["O", 0.5256, 0.8428, 0.401], ["Y", 0.0862, 0.3519, 0.5077], ["O", 0.138, 0.7983, 0.4317], ["O", 0.1216, 0.0735, 0.9082], ["Y", 0.7488, 0.1175, 0.9033], ["O", 0.0548, 0.6827, 0.2369], ["O", 0.3572, 0.6112, 0.5291], ["O", 0.6807, 0.3174, 0.2731], ["O", 0.8902, 0.0333, 0.0205], ["O", 0.5397, 0.4287, 0.7182], ["Y", 0.0405, 0.6523, 0.0385], ["Y", 0.7399, 0.3855, 0.0878], ["Y", 0.1858, 0.9028, 0.5984], ["O", 0.879, 0.7443, 0.6244], ["O", 0.2188, 0.6387, 0.9859], ["O", 0.8484, 0.3983, 0.4092], ["O", 0.2131, 0.2328, 0.384], ["O", 0.6069, 0.9037, 0.6249], ["Y", 0.0887, 0.1138, 0.3131], ["Y", 0.0163, 0.1901, 0.0305], ["Y", 0.3736, 0.623, 0.1127], ["Y", 0.0322, 0.6282, 0.7015], ["O", 0.4503, 0.2879, 0.2232], ["O", 0.6376, 0.2047, 0.0614], ["O", 0.4499, 0.657, 0.9321], ["O", 0.3614, 0.1317, 0.8594], ["O", 0.1195, 0.4473, 0.323], ["O", 0.0137, 0.9801, 0.5552], ["O", 0.1185, 0.8121, 0.7601], ["O", 0.17, 0.1842, 0.1438], ["O", 0.647, 0.5577, 0.1787], ["Y", 0.659, 0.7321, 0.2973], ["Y", 0.2951, 0.7446, 0.8368], ["Ta", 0.5563, 0.1638, 0.202], ["Y", 0.547, 0.8543, 0.9984], ["O", 0.6979, 0.0996, 0.2814], ["O", 0.9159, 0.7502, 0.9391], ["O", 0.8413, 0.6661, 0.384], ["O", 0.4874, 0.3487, 0.492], ["O", 0.9941, 0.9338, 0.2834], ["O", 0.9127, 0.1878, 0.2263], ["Y", 0.363, 0.459, 0.6475], ["Y", 0.5386, 0.4538, 0.3341], ["O", 0.0361, 0.531, 0.8765], ["Y", 0.4528, 0.0039, 0.7424], ["O", 0.6146, 0.9837, 0.8647], ["Y", 0.9121, 0.3757, 0.8157], ["Y", 0.2219, 0.613, 0.3981], ["O", 0.4733, 0.0351, 0.1243], ["O", 0.4765, 0.0835, 0.3544], ["O", 0.7459, 0.1739, 0.4997], ["O", 0.6682, 0.7434, 0.8985]]}, "structure_after_r2scan": {"lattice_angstrom": [[11.351, 0.013, 0.199], [0.013, 11.382, -0.149], [0.199, -0.149, 11.354]], "sites_fractional": [["Ta", 0.205, 0.463, 0.9043], ["Y", 0.9478, 0.5306, 0.2951], ["Ta", 0.8154, 0.2442, 0.3604], ["Y", 0.6196, 0.2832, 0.6314], ["Y", 0.7676, 0.6602, 0.0309], ["O", 0.1061, 0.8496, 0.0716], ["O", 0.6411, 0.671, 0.6727], ["Y", 0.412, 0.9048, 0.268], ["O", 0.7453, 0.8174, 0.1428], ["O", 0.2487, 0.3163, 0.5997], ["O", 0.1027, 0.323, 0.9126], ["O", 0.8605, 0.9956, 0.777], ["O", 0.8551, 0.2783, 0.9765], ["Y", 0.2613, 0.3487, 0.2224], ["O", 0.3637, 0.8336, 0.6757], ["O", 0.7665, 0.2335, 0.7483], ["O", 0.5166, 0.1306, 0.6095], ["O", 0.7276, 0.4896, 0.9301], ["Y", 0.594, 0.5725, 0.8294], ["O", 0.8967, 0.5261, 0.1145], ["Y", 0.5017, 0.7368, 0.5595], ["O", 0.9652, 0.2049, 0.446], ["Ta", 0.1351, 0.8359, 0.2337], ["O", 0.2776, 0.4387, 0.0528], ["Y", 0.9343, 0.8309, 0.4563], ["O", 0.3116, 0.3697, 0.8165], ["Y", 0.2071, 0.2076, 0.7669], ["Y", 0.9032, 0.1259, 0.6262], ["O", 0.504, 0.7699, 0.1608], ["O", 0.3637, 0.5151, 0.2751], ["O", 0.2826, 0.7481, 0.2387], ["O", 0.2312, 0.978, 0.2544], ["O", 0.6107, 0.6022, 0.439], ["Y", 0.2867, 0.0578, 0.0122], ["O", 0.8772, 0.4999, 0.6812], ["Y", 0.6227, 0.0074, 0.464], ["Y", 0.7758, 0.5884, 0.5517], ["O", 0.3655, 0.8998, 0.9304], ["O", 0.7711, 0.8999, 0.3859], ["O", 0.0928, 0.5509, 0.5392], ["Y", 0.9967, 0.9192, 0.8924], ["O", 0.0201, 0.261, 0.6871], ["O", 0.2356, 0.5709, 0.7632], ["O", 0.2759, 0.067, 0.6252], ["Y", 0.8304, 0.9728, 0.2014], ["Y", 0.7338, 0.8408, 0.7434], ["Y", 0.3663, 0.1906, 0.492], ["O", 0.5249, 0.8413, 0.4009], ["Y", 0.0865, 0.354, 0.5105], ["O", 0.1423, 0.8019, 0.4288], ["O", 0.1195, 0.0721, 0.9096], ["Y", 0.7472, 0.1176, 0.9044], ["O", 0.0552, 0.6833, 0.2366], ["O", 0.3593, 0.6095, 0.5236], ["O", 0.6814, 0.3173, 0.277], ["O", 0.8862, 0.034, 0.022], ["O", 0.539, 0.4349, 0.7143], ["Y", 0.0381, 0.6541, 0.0372], ["Y", 0.7334, 0.387, 0.0891], ["Y", 0.1848, 0.9022, 0.5997], ["O", 0.8801, 0.7441, 0.6245], ["O", 0.2192, 0.6348, 0.9881], ["O", 0.8471, 0.4018, 0.4111], ["O", 0.2145, 0.2355, 0.3831], ["O", 0.6059, 0.9047, 0.6237], ["Y", 0.0917, 0.1159, 0.3114], ["Y", 0.0127, 0.1917, 0.0327], ["Y", 0.3769, 0.6203, 0.1104], ["Y", 0.0278, 0.6306, 0.708], ["O", 0.4502, 0.2846, 0.2307], ["O", 0.635, 0.2063, 0.0622], ["O", 0.4503, 0.6631, 0.9276], ["O", 0.3569, 0.1327, 0.8612], ["O", 0.1194, 0.448, 0.3229], ["O", 0.014, 0.9799, 0.5581], ["O", 0.1178, 0.811, 0.7605], ["O", 0.169, 0.1868, 0.142], ["O", 0.6438, 0.5541, 0.1782], ["Y", 0.6639, 0.7294, 0.2996], ["Y", 0.2916, 0.7453, 0.8377], ["Ta", 0.5573, 0.1605, 0.2048], ["Y", 0.5398, 0.8548, 0.9928], ["O", 0.6986, 0.0984, 0.2796], ["O", 0.9186, 0.7459, 0.9313], ["O", 0.8437, 0.6653, 0.3852], ["O", 0.4856, 0.3476, 0.4945], ["O", 0.9987, 0.9359, 0.2869], ["O", 0.9162, 0.1893, 0.2277], ["Y", 0.3631, 0.4596, 0.6433], ["Y", 0.5351, 0.4549, 0.3389], ["O", 0.0379, 0.5287, 0.8767], ["Y", 0.4507, 0.0037, 0.7425], ["O", 0.6127, 0.983, 0.8624], ["Y", 0.9083, 0.378, 0.8187], ["Y", 0.2219, 0.6142, 0.3977], ["O", 0.4781, 0.031, 0.1238], ["O", 0.4764, 0.08, 0.3549], ["O", 0.7433, 0.1753, 0.4992], ["O", 0.672, 0.7447, 0.8987]]}, "run_times": ["r²SCAN and HSE06 on the channel's crystal in our DFT code (4 atoms): 11 s on 16 vCPUs (Intel Xeon).", "melt, quench and vibrations of the glass with PET-MAD, 6 runs (99 atoms): 1,136 to 1,350 s each on 4 vCPUs (AMD EPYC, Intel Xeon).", "r²SCAN relaxation of the glass in our DFT code, 6 runs (99 atoms): 85 to 481 s each on 16 vCPUs (AMD EPYC, Intel Xeon).", "levels of the glass in our DFT code, once with HSE06 and twice with dielectric-dependent PBE0, 6 runs (99 atoms): 173 to 335 s each on 16 vCPUs (AMD EPYC).", "melt and quench of the insulator on the channel with PET-MAD, 10 runs (281 atoms): 1,402 to 5,610 s each on 16 vCPUs (AMD EPYC).", "r²SCAN relaxation of the stack in our DFT code, 10 runs (371 atoms): 332 to 709 s each on 16 vCPUs (AMD EPYC, Intel Xeon)."]}